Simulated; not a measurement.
{"formula": "MnPtGa", "space_group": "P6_3/mmc", "property": "optical response and colour of a metal", "method": {"name": "r²SCAN", "program": "dft", "known_error": "In our tests on 21 metals, its reflectance near 633 nm missed the measured one by 4 percentage points in the median, but by 19 to 28 in copper, TiN and AuAl₂, and in an earlier test by 38 in VN."}, "notes": ["The spectrum is that of independent particles, without local fields or spin–orbit coupling. The free electrons' damping isn't calculated, but taken as 0.1 eV. The transitions between bands are smeared by 0.1 eV, and their lifetimes, which would smooth peaks and dips, are left out.", "A reflectance is a flat surface's at normal incidence, and the colour is that of its mirror reflection in daylight. They and ε are means over polarisations. The film is free-standing and has that mean ε, and the sunlight is AM1.5G. The sphere is far smaller than the wavelength, and a value for a range is a mean over photon energy.", "These are the figures of the magnetic order that is given, and can change much with that order. The plasma energy and colour can be far off if the moments are false.", "The lowest plasmon is taken as the first energy at which ε₁ rises through zero with an ε₂ under 2, or under 5 if that zero is sharp. The strongest peak of energy loss can lie far higher. Over 8 eV ε₁ often grazes zero, so the plasmon can be many eV wide, and another zero could have counted. Its energy hasn't been tested against measurement.", "The remaining notes are on the crystal's structure and ground state.", "r²SCAN can give a metal moments that are too large, or that the real one lacks, and can choose the wrong order.", "r²SCAN's large moments on Mn made several metals' volumes over 5% too large in our tests."], "values": {"unscreened_plasma_energy_of_free_electrons_eV": 6.71, "least_unscreened_plasma_energy_over_polarisations_eV": 6.57, "polarisation_of_plasmon_and_onset": "none, as they are those of the mean ε", "lowest_plasmon_eV": 14.84, "interband_onset_eV": null, "reflectance_percent": {"450 nm": 46, "550 nm": 52, "633 nm": 51, "650 nm": 52}, "permittivity_at_633_nm": {"ε1": -2.4, "ε2": 15}, "interband_ε2": {"0.5 eV": 46, "0.75 eV": 19, "1 eV": 13, "1.25 eV": 11, "1.5 eV": 13, "2 eV": 14, "3 eV": 9.8, "5 eV": 7.5}, "plasmonic_quality_−ε1/ε2_at_633_nm": 0.16, "colour_CIELAB": {"L*": 77, "a*": -3, "b*": 6, "C*": 6}, "sunlight_absorbed_by_an_opaque_piece_percent": 37, "daylight_through_a_10_nm_film_percent": 30, "width_of_hyperbolic_range_eV": 0.0, "absorption_of_a_small_sphere_in_water_um2_per_um3": {"400 to 700 nm": 21, "700 to 1350 nm": 6.9}, "mean_interband_ε2_from_800_to_2500_nm": 17}, "structure": {"cell": {"a": 4.323, "c": 5.589}, "sites": [["Mn", "2a", 0, 0, 0], ["Pt", "2c", "1/3", "2/3", 0.25], ["Ga", "2d", "1/3", "2/3", 0.75]], "relaxed_in": "r²SCAN", "starting_structure": "a measured one from the Crystallography Open Database"}, "ground_state": {"method": "r²SCAN", "program": "dft", "energy_above_hull_meV_per_atom": 0, "magnetic_order": "ferromagnetic"}, "notes_on_the_results": {"notes": ["The free electrons' plasma energy is 6.71 eV (6.6 across c and 7.0 along c). The mean ε₁ first rises through zero at 2.96 eV, but with an ε₂ of 10 that is too damped to count as a plasmon. The lowest zero that is sharp, or has little loss, is the plasmon at 14.84 eV.", "Up to 8 eV, the mean ε₂ of the transitions between bands has a local peak of 15 at 2.1 eV. It is already over 1 at 0.3 eV, the lowest energy that is looked at, so no onset is given. A clear window, in which it stays under 1 just above the plasmon, is looked for only where the plasmon lies under 5 eV.", "At 633 nm, depending on the polarisation, it reflects 48% across c and 58% along c, a contrast of 10 points.", "The absorption of a small sphere of it in water has no strong, clear peak between 0.5 and 5 eV, but rises to 65 μm² per μm³ by 5 eV. The sphere's plasmon needs ε₁ near −3.5 and a small ε₂.", "From 2.66 eV to 3.38 eV, ε₁ is negative for one polarisation and positive for another, and that is the widest of several such stretches. But to count as hyperbolic it has to be larger in size than ε₂ in both, and no such range is 0.05 eV wide. Within that stretch it comes nearest at 3.23 eV, where ε is 2.4 + 10i across c and −2.0 + 8.3i along c."]}, "run_times": {"this_property": ["r²SCAN single point with independent-particle optics (6 atoms, 1,296 k-points, 49 empty bands, spin-polarised): 30 min on 4 vCPUs (AMD EPYC)."]}}